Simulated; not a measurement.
{"step": "Ti(CH3)Cl3* → TiCl3* + CH3*", "covered_by": "C2H5*, 9 in the cell, or 6.6 a nm²", "face": "γ-TiAl(110)", "about": "Part of a network of reactions for the thermal atomic layer deposition of TiAl on itself. The slab was cut from the crystal at rev-vdW-DF2's lattice (a = 2.808, c = 4.064 Å), and is 8.4 Å thick, with its lowest 57% of atoms held and Al outermost. Its indices are those of the usual four-atom cell, whose a is √2 times that one. In rev-vdW-DF2 it had the lowest surface energy, by only 1 to 3%, of 8 endings of 5 low-index faces that aren't polar, each in its smallest cell, at chemical potentials midway between those of the film's equilibria with its two neighbouring solids. In rev-vdW-DF2's tests of this slab with Cl, CO and an adatom, a finer k-mesh than the energies' moved an energy of adsorption by up to 0.02 eV (1.3%), a wider cell (where the site was the same) by 0.02 eV (1.4%), and more held layers by 0.09 eV (6.0%), where the percentages are of those energies' mean size. The film is taken to be this form of the crystal, though it may grow in another, or be amorphous. The clean slab has no moment in rev-vdW-DF2, but r²SCAN+rVV10 has a magnetic state that is 5 meV an atom lower, which isn't used.", "method": "Plane-wave PAW DFT in our DFT code. rev-vdW-DF2 made the structures and vibrations, from starts that learned potentials proposed, and r²SCAN+rVV10, optB88-vdW and RPBE are single points on those structures. optB88-vdW is close kin to rev-vdW-DF2, so their agreement shows little. RPBE has no dispersion, so it binds large fragments too weakly, to the slab and to each other. A star marks what is adsorbed. Energies are electronic, with no zero-point energy unless they say so. PET-MAD ran with D3 dispersion. The slab is Al48Ti36, with its lowest 48 atoms held, in a cell of 1.37 nm² by 30 Å, with a dipole correction. Its k-mesh is 2×2 shifted for structures and 3×3 for energies, which are extrapolated from a Gaussian smearing of 0.2 eV. Each energy had a search for lower electronic states. rev-vdW-DF2's also tested for a magnet, and the other methods have spin only where it found one. In a bond or a structure the slab's atoms are marked (s) and the layer's (l), and z is from the slab's highest atom under the layer alone. Atoms count as bonded within 1.22 times the sum of their covalent radii plus 0.1 Å, and hollows of different stacking aren't told apart. Wavenumbers are with the slab held still, so by the reduced mass the stretch of a bond to one of its atoms is too low, by up to about half where that atom is much the lighter. The layer is held still too, so the stretch of a heavy atom's bond to one of its light atoms can be several times too low. The layer's copies are spectators, and whatever the equation names is added to them. Every structure has that same count, which stay whole on the slab but are arranged anew, and its energy is taken against the layer alone, as its own search arranged it, which needn't be the lowest way. What is added can squeeze the spectators into the rest of a small cell, which can cost more than on a wide face at this coverage. Only a metal atom that is added, bare or in a complex, may bond to spectators, and not if one of its ligands is their like. Any other bond to one counts as another species, and so as another step. Whether such a layer would form, or last at a process's temperature, isn't tested here. Each reactant and product is at its lowest found, in a cell of its own with the whole layer. But Ti(CH3)Cl3* was sought by landing the free molecule, so a lower form may lie behind a barrier. A path may pass through such a form, and the values still count from the given one.", "the_layer_alone_in_rev-vdW-DF2": {"copies_by_their_bonds": {"C to 1 Al": 7, "C to 1 Al and 2 Ti; H to 1 Ti (×2)": 2}, "it_rebuilds_the_face": "It moves atoms of the slab by up to about 1.4 Å."}, "search": "The learned potential PET-MAD began 18 scans and 40 guesses with the bonds half made, tried tops in 64 further arrangements of the spectators, and refined the lowest. Another search began from a low pose of Ti(CH3)Cl3* that DFT had relaxed. DFT tried only the lowest few paths, and a lower one may exist. Moves between sites, of the spectators too, are taken to be faster than the step.", "known_errors": ["Against 15 barriers of small molecules on Ru, Rh, Ir and NiAl, derived from measurements (three are those of functionals that match molecular beams, one of them RPBE), the mean absolute error was 0.41 eV (46% of the mean size) in rev-vdW-DF2, 0.50 (55%) in r²SCAN+rVV10, 0.35 (39%) in optB88-vdW and 0.16 (18%) in RPBE. On average rev-vdW-DF2 put the 7 from the gas 0.56 eV (77%) too low, the 5 splittings on the surface 0.29 eV (31%) too low and the 3 recombinations 0.28 eV (22%) too high. In rev-vdW-DF2, 29 differences between them of over 0.2 eV (0.87 on average) were 58% off, and 86% had the right sign. So rev-vdW-DF2 missed our pass mark (0.2 eV and 25%, with differences under 50% off and 85% right in sign). RPBE met it. Trends between faces are barely tested. No measured case had a halogen, a precursor or a large ligand, or was on Mo or a silicide.", "In all 26 whole reactions that were checked against tabulated enthalpies (of metal halides, carbonyls and RuO₄), all four methods put the way from the gaseous precursor to the film too far uphill, by a mean 1.6 to 1.9 eV a molecule (47% to 57% of the mean size). Their spread doesn't show this error, and how it's shared among the steps is unknown.", "That check is of clean faces. Among spectators only two values were checked, water's binding among O on Ru and CO's barrier to burning among O on Rh (with 0.44 of a layer, against the measured 0.5), and the mean absolute error was 0.18 eV (20% of the mean size) in rev-vdW-DF2, 0.33 (37%) in r²SCAN+rVV10, 0.18 (21%) in optB88-vdW and 0.27 (30%) in RPBE. These are too few for a pass.", "A lower arrangement may exist. A fragment that is no step's reactant has seldom had such a start.", "Of 161 random states and tops on covered faces, a search twice as long from another seed found one lower by over 0.1 eV for 29 (18%), by 1.12 eV at most, and only a higher one for 25. It found one for 1 of the 2 that had none.", "In 14 random cases with no spin in the narrower cells, VASP's r²SCAN+rVV10 gave the saddles' heights over their two ends within 0.008 eV of this program's on average (1.0% of their mean size), and 0.04 eV at worst."], "outcome": "The top is a saddle that was converged on DFT's forces, with a negative curvature along its mode. DFT relaxations from its two sides gave the structures before and after it. Those could stop at 0.05 eV/Å, so either may be a shelf and no true minimum.", "top_above_the_reactants_eV": {"covered": {"rev-vdW-DF2": 1.68, "optB88-vdW": 1.71, "RPBE": 2.42}, "clean": {"rev-vdW-DF2": 0.7, "r²SCAN+rVV10": 0.76, "optB88-vdW": 0.71, "RPBE": 0.66}}, "top_above_the_free_molecule_eV": {"covered": {"rev-vdW-DF2": 1.21, "optB88-vdW": 1.06, "RPBE": 2.69, "signs": "agree"}, "clean": {"rev-vdW-DF2": -1.66, "r²SCAN+rVV10": -1.74, "optB88-vdW": -1.67, "RPBE": -0.48}}, "rise_of_the_top_from_the_clean_face_eV": {"rev-vdW-DF2": 2.87, "optB88-vdW": 2.73, "RPBE": 3.16, "range": "0.43 eV, 15% of their mean size (0.14 eV without RPBE)", "signs": "agree"}, "rates": {"about": "By transition-state theory, at kT/h over the highest in free energy of the top and the two sides, with no tunnelling, diffusion or count of equivalent paths. Where two fragments meet, a constant is per site, and is to be multiplied by both coverages. The adsorbate's atoms vibrate harmonically on a rigid slab, with imaginary modes and those under 50 cm⁻¹ raised to that, which understates the entropy of what is loosely bound. They leave out the layer's own vibrations and the entropy of its arrangements. The products apart have no energy here, so no rise to them is counted.", "°C": [200, 300, 400], "forward": {"rev-vdW-DF2_zero_point_change_to_the_top_eV": 0.03, "rev-vdW-DF2_prefactor_over_the_top_at_300_°C_per_s": "7.0e+11", "log10_rate_constant_per_s": {"rev-vdW-DF2": [-6.3, -3.2, -1.0], "r²SCAN+rVV10": [-7.1, -3.8, -1.5], "optB88-vdW": [-6.7, -3.5, -1.2], "RPBE": [-14.2, -9.7, -6.5], "range": [7.9, 6.5, 5.5], "range_without_RPBE": [0.8, 0.6, 0.5]}}, "from_the_gas": {"about": "Of an ideal gas that is trapped at every collision, and then either leaves or takes this step, on 15 sites a nm². It assumes a free way to where the path begins, which may be a ready hole in the layer, so the real chance may be orders of magnitude lower.", "collisions_per_site_and_s_at_10_Pa": [6200.0, 5600.0, 5200.0], "log10_chance_per_collision_if_the_way_in_is_free": {"rev-vdW-DF2": [-18.2, -15.7, -14.0], "r²SCAN+rVV10": [-18.8, -16.2, -14.4], "optB88-vdW": [-16.6, -14.4, -12.8], "RPBE": [-34.0, -28.7, -25.0], "range": [17.4, 14.3, 12.2], "range_without_RPBE": [2.2, 1.8, 1.6]}}}, "in_rev-vdW-DF2": {"apart": {"Ti(CH3)Cl3*": "it lies clear of the slab"}, "along_the_path": {"before": {"eV_against_the_top_on_the_structures_mesh": -0.24, "parting_Ti1–C2_Å": 2.35, "bonded": "C to 1 Al"}, "top": {"eV_against_the_top_on_the_structures_mesh": 0.0, "parting_Ti1–C2_Å": 3.33, "bonded": "C to 1 Al"}, "after": {"eV_against_the_top_on_the_structures_mesh": 0.0, "parting_Ti1–C2_Å": 3.67, "bonded": "C to 1 Al"}}, "at_the_top": {"bonds_to_the_slab_Å": {"C2–Al(s)": [2.03]}, "own_bonds_Å": {"C2–H3": 1.1, "C2–H4": 1.1, "C2–H5": 1.1, "Ti1–Cl6": 2.21, "Ti1–Cl7": 2.21, "Ti1–Cl8": 2.23}, "bader_charge_e": -0.78, "bader_charges_e": {"Ti1": 1.66, "C2": -0.65, "H3": -0.04, "H4": -0.03, "H5": -0.01, "Cl6": -0.56, "Cl7": -0.57, "Cl8": -0.59}, "work_function_eV": {"the_layer_alone": 4.17, "with_it": 4.61}, "moment_of_the_cell_μB": 1.02, "wavenumbers_cm-1": "27i 18 24 26 53 58 81 92 103 176 248 322 330 441 455 469 629 661 1106 1390 1408 2944 3026 3039", "to_the_nearest_spectators_Å": ["H3–H(l) 1.98", "H4–H(l) 2.01", "H5–H(l) 2.23"], "structure_Å": "Ti1 0.00 0.00 4.59; C2 -0.99 0.42 1.44; H3 -0.92 -0.58 1.90; H4 -0.48 1.14 2.08; H5 -2.05 0.70 1.39; Cl6 1.99 0.81 5.09; Cl7 -1.80 1.18 5.10; Cl8 -0.06 -2.21 4.31; Al(s) -0.22 0.41 -0.45; H(l) -0.58 -2.49 1.56; H(l) -1.26 2.97 1.77; H(l) -3.41 2.03 2.54"}}, "notes": ["Ti(CH3)Cl3* is bound differently on the clean face (Ti to 4 Al and 1 Ti; C to 1 Al; Cl to 1 Al (×3)), so the two faces' values are of unlike states.", "The two faces' tops are bound in unlike ways, so their difference includes a change of path.", "In RPBE the reactant lies above the free molecule at this structure, so barriers and rates from that state mean little there."], "doubts": ["Some of these results are doubtful; see the notes after them."], "notes_on_the_results": {"doubts": ["Ti(CH3)Cl3*, with the layer, moves an atom of the slab by about 1.37 Å, so it doesn't simply lie on the face as that was cut.", "In rev-vdW-DF2 1 of 5 starts of Ti(CH3)Cl3* didn't stay as they were. The lowest of those became Ti(CH3)Cl2* + Cl*, 1.53 eV above the given state, which may be short-lived.", "The top, with the layer, moves an atom of the slab by about 1.54 Å, so it doesn't simply lie on the face as that was cut.", "The top has a moment, but r²SCAN+rVV10 would make the whole slab a magnet. So that method ran without spin, and its energy includes rev-vdW-DF2's change with spin, of -0.31 eV."]}, "run_times": ["a search for a fragment's layers with the learned potential PET-MAD (182 atoms): 8,131 s on 16 vCPUs (AMD EPYC).", "anneals by molecular dynamics, and relaxations with a learned potential, and not DFT (147 atoms): 135 s on one shared H100.", "relaxations with a learned potential, and not DFT (147 atoms): 2 s on one shared H100.", "rev-vdW-DF2 relaxation of a slab in our DFT code, 5 runs (147 atoms): 164 to 333 s each on 16 vCPUs (AMD EPYC).", "rev-vdW-DF2 single point on a slab in our DFT code, with a search for lower electronic states, 4 runs (147 to 155 atoms): 56 to 575 s each on 16 vCPUs (AMD EPYC, Intel Xeon).", "a search for a fragment's poses with the learned potential PET-MAD (92 atoms): 930 s on 16 vCPUs (AMD EPYC).", "a search for a step's saddles with the learned potential PET-MAD, 3 runs (92 to 155 atoms): 1,466 to 4,461 s each on 16 vCPUs (AMD EPYC, Intel Xeon).", "a search for a fragment's poses among spectators with the learned potential PET-MAD (155 atoms): 4,380 s on 16 vCPUs (AMD EPYC).", "rev-vdW-DF2 search for a saddle and its ends in our DFT code, with the learned potential PET-MAD choosing the steps, 2 runs (155 atoms): 3,410 to 11,713 s each on 16 vCPUs (Intel Xeon).", "r²SCAN+rVV10 single point on a slab in our DFT code, with a search for lower electronic states, 2 runs (147 to 155 atoms): 363 to 417 s each on 16 vCPUs (Intel Xeon).", "optB88-vdW single point on a slab in our DFT code, with a search for lower electronic states (147 atoms): 160 s on 16 vCPUs (Intel Xeon).", "RPBE single point on a slab in our DFT code, with a search for lower electronic states (147 atoms): 67 s on 16 vCPUs (Intel Xeon).", "rev-vdW-DF2 single point on a slab in our DFT code, with a search for lower electronic states (155 atoms): 312 s on 32 vCPUs (AMD EPYC).", "optB88-vdW single point on a slab in our DFT code, with a search for lower electronic states (155 atoms): 257 s on 32 vCPUs (AMD EPYC).", "RPBE single point on a slab in our DFT code, with a search for lower electronic states (155 atoms): 509 s on 32 vCPUs (AMD EPYC).", "rev-vdW-DF2 force constants of an adsorbate by finite differences in our DFT code, 2 runs (155 atoms): 889 to 1,633 s each on 16 vCPUs (AMD EPYC, Intel Xeon)."]}